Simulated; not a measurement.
{"formula": "ScTe", "space_group": "P6_3/mmc", "property": "surface energy and work function", "of": {"face": "(1 0 -1 1)", "terminations": ["Te, with Sc at 0.26 Å beneath it as cut", "Sc, with Te at 1.32 Å beneath it as cut"]}, "method": {"name": "r²SCAN+rVV10 on a slab", "program": "dft", "known_error": "In our r²SCAN tests, work functions were 0.2 eV too low on average and up to 0.7 (37 faces of 16 crystals), and five elements' mean surface energies within 21% of measurement; compounds' are untested."}, "notes": ["The surface stress is rough: in our test on one face of a metal, it went from 0.8 to 1.9 N/m with the mesh and the thickness.", "The cut breaks 15.6 Sc–Te (2.94 Å) and 3.1 Sc–Sc (3.45 Å) bonds per nm², for the two new faces together.", "The slab's two sides differ, so its energy and stress are their means, and any pair of numbers is in the order of the terminations.", "The slab is bare and stoichiometric. A learned potential (PET-OMat) chose its cut and starting positions, from which r²SCAN+rVV10 relaxed it, with its middle held. A reconstruction may have been missed, and no other thickness was tried.", "The values leave out spin–orbit coupling."], "structure": {"cell": {"a": 4.116, "c": 6.901}, "sites": [["Sc", "2a", 0, 0, 0], ["Te", "2c", "1/3", "2/3", 0.25]], "relaxed_in": "r²SCAN+rVV10", "starting_structure": "a calculated one from the Materials Project", "slab": {"atoms": 20, "thickness_A": 15.8, "surface_cell": {"a": 4.12, "b": 8.04, "gamma": 75.2}}}, "values": {"mean_surface_energy_J_per_m2": 0.99, "work_function_eV": [3.88, 3.31], "mean_tensile_surface_stress_averaged_over_directions_N_per_m": 0.9, "outer_atoms_move_out_from_slab_middle_A": [{"Te": 0.09}, {"Sc": -0.2}]}, "ground_state": {"method": "r²SCAN+rVV10", "program": "dft", "energy_above_hull_meV_per_atom": 0, "magnetic_order": "none"}, "notes_on_the_results": {"notes": ["Another cut of this face gives 0.97 J/m².", "The remaining notes are on the crystal's structure and ground state.", "Another structure of this formula, a measured one (COD 2018282) in space group P6_3/mmc too but with its atoms arranged differently, lies 17 meV per atom above the crystal."]}, "run_times": {"this_property": ["The learned potential PET-OMat, screening and relaxations of candidate slabs, 3 runs (at most 112 atoms): from 22 s (1 face) to 91 s (13 faces) on 16 vCPUs (Intel Xeon), summing to 2.5 min.", "r²SCAN+rVV10 relaxation in a fixed cell, 4 runs (cell with vacuum): from 1.7 min (16 atoms, 54 k-points, 3 steps) to 16 min (40 atoms, 25 k-points, 7 steps) on 16 vCPUs, summing to 27 min.", "r²SCAN+rVV10 single point, 6 runs: from 33 s (8 atoms, 1,120 k-points) to 5.8 min (40 atoms, 49 k-points, cell with vacuum) on 16 vCPUs, summing to 11 min.", "r²SCAN+rVV10 single point, 2 runs (4 atoms): 86 s (2,128 k-points) and 98 s (2,058 k-points) on 4 vCPUs.", "Together these used 11 vCPU-hours.", "These runs were for 4 cuts of its faces together."]}}